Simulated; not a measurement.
{"formula": "Mg7Zn2In2", "space_group": "C2/m", "property": "electric field gradients and quadrupole couplings", "method": {"name": "r²SCAN", "program": "dft", "known_error": "In our tests on 74 crystals, 83 quadrupole couplings of various elements lay typically 10% from the measured ones, and within 25% four times in five, though small ones can be far off."}, "notes": ["The gradients are for atoms at rest. Vzz is the tensor's principal value of largest size. A coupling is the size of eQVzz/h, for the isotope's tabulated quadrupole moment Q (Stone, IAEA, INDC(NDS)-0833, 2021). A site's number counts its element's sites in the structure's order.", "Spin–orbit coupling is left out, which can move the gradients at and beside In. In our tests it moved some heavy elements' by next to nothing, and Bi's in Bi₂Se₃ by over half."], "caution": "Some of these results are doubtful; see the notes after them.", "structure": {"cell": {"a": 7.128, "b": 8.461, "c": 8.063, "beta": 106.37}, "sites": [["Mg", "2a", 0, 0, 0], ["Mg", "4i", 0.1261, 0, 0.3831], ["Mg", "8j", 0.209, 0.3143, 0.1711], ["Zn", "4i", 0.385, 0, 0.1709], ["In", "4h", 0, 0.3108, 0.5]], "relaxed_in": "r²SCAN", "starting_structure": "a calculated one from the Alexandria database"}, "values": {"sites": {"Mg1": {"Vzz_1e21_V_per_m2": -1.24, "asymmetry": 0.4, "isotope": "25Mg", "quadrupole_coupling_size_MHz": 5.98, "highest_NQR_line_MHz": 1.74}, "Mg2": {"Vzz_1e21_V_per_m2": -0.61, "asymmetry": 0.37, "isotope": "25Mg", "quadrupole_coupling_size_MHz": 2.96, "highest_NQR_line_MHz": 0.865}, "Mg3": {"Vzz_1e21_V_per_m2": -0.75, "asymmetry": 0.35, "isotope": "25Mg", "quadrupole_coupling_size_MHz": 3.63, "highest_NQR_line_MHz": 1.06}, "Zn": {"Vzz_1e21_V_per_m2": 2.35, "asymmetry": 0.88, "isotope": "67Zn", "quadrupole_coupling_size_MHz": 6.93, "highest_NQR_line_MHz": 1.87}, "In": {"Vzz_1e21_V_per_m2": 6.59, "asymmetry": 0.26, "Vzz_axis": "at 64° to its shortest bond (to Zn)", "isotope": "115In", "quadrupole_coupling_size_MHz": 123, "highest_NQR_line_MHz": 20.4}}}, "ground_state": {"method": "r²SCAN", "program": "dft", "energy_above_hull_meV_per_atom": 76, "magnetic_order": "none"}, "notes_on_the_results": {"notes": ["By Löwdin's projections, In's p orbital along the axis of Vzz holds 1.00 electrons, and the two across it 1.11 each on average. These counts move charge from anions to cations, so they compare only between sites with like neighbours, and to about 0.03 electron. In our tests an imbalance of under 0.2 electron followed the gradient poorly.", "At Mg1, Mg2, Mg3 and Zn, a coarser mesh of k-points may change the gradient by up to a quarter, or by 0.04 × 10²¹ V/m² where it is small.", "Where the asymmetry is near 1, Vzz's sign and axis say little."]}, "run_times": {"this_property": ["r²SCAN single point with electric field gradients, 2 runs (11 atoms): 13 s (384 k-points) and 18 s (800 k-points) on 16 vCPUs (AMD EPYC).", "r²SCAN single point (11 atoms, 384 k-points): 17 s on 16 vCPUs (AMD EPYC).", "Together these used 13 vCPU-minutes."]}}